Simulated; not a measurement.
{"formula": "Ru2AlSn", "space_group": "Fm-3m", "property": "relaxed structure and formation energy", "method": {"name": "r²SCAN", "program": "dft", "known_error": "On alloys and other crystals with few anions or none in our tests, it missed measured formation enthalpies by 0.05 eV per atom and volumes by 1.5% on average. Its competing phases and elements may have used any of our builds. Put on one zero, their energies agreed within 0.13 meV per atom in nine of ten, but about one magnetic run in fifty ended in another state."}, "notes": ["A learned potential took the relaxation's first steps, and DFT finished it. No distortion of lower symmetry was looked for, except any that an order of spins or orbitals brings, so the crystal may be unstable against one.", "The values with spin–orbit coupling rest on a further run, with no atom moved. All the others leave it out.", "The hull is built from a list of measured and predicted phases of these elements, in the same method. Most of those were relaxed by a learned potential and then loosely by DFT, which in a few left the potential's cell as it was.", "In our tests the cohesive energies of 22 transition metals missed by 0.4 eV per atom on average, and a compound carries its elements' errors in proportion.", "The states at the Fermi level are averaged over about 0.1 eV.", "The formation energy is relative to hcp Ru, fcc Al and grey Sn.", "Our list of phases has no other structure of this formula, so none was compared.", "r²SCAN puts grey tin, the reference for Sn, about 0.1 eV per atom too far below white tin, the metal (against the real difference in Mehl et al., arXiv:2010.07168). So a metal's formation energy can be about 0.1 eV too high for each Sn atom, as our fit to measured intermetallics also finds, with a wide scatter. That changes its energy above the hull only where elemental Sn is a competing phase."], "values": {"formation_energy_eV_per_atom": -0.415, "energy_above_hull_meV_per_atom": 4, "cohesive_energy_eV_per_atom": 5.28, "band_gap_eV": 0.0, "states_at_fermi_level_per_eV_per_atom": 0.31, "unenhanced_sommerfeld_coefficient_mJ_per_K2_per_mol_of_atoms": 0.73, "density_g_per_cm3": 9.76, "volume_Å3_per_atom": 14.8, "magnetic_order": "none", "formation_energy_with_spin_orbit_eV_per_atom": -0.411, "band_gap_with_spin_orbit_eV": 0.0, "states_at_fermi_level_with_spin_orbit_per_eV_per_atom": 0.32, "dimensions_of_bonding": 3, "is_polar": false, "nearest_neighbours_Å": {"Ru–Al": 2.68, "Ru–Sn": 2.68}, "neighbours": {"Ru": "4 Al at 2.68 Å, 4 Sn at 2.68 Å and 6 Ru at 3.09 Å", "Al": "8 Ru at 2.68 Å and 6 Sn at 3.09 Å", "Sn": "8 Ru at 2.68 Å and 6 Al at 3.09 Å"}, "lowest_mixture_of_other_formulas": [{"formula": "RuAl", "space_group": "Pm-3m", "share_of_atoms": 0.5, "formation_energy_eV_per_atom": -0.712, "structure_is_from": "the Materials Project"}, {"formula": "Ru2Sn3", "space_group": "P-4c2", "share_of_atoms": 0.417, "formation_energy_eV_per_atom": -0.151, "structure_is_from": "the Materials Project"}, {"formula": "Ru", "share_of_atoms": 0.083}], "energy_above_that_mixture_meV_per_atom": 4}, "structure": {"cell": {"a": 6.186}, "sites": [["Ru", "8c", 0.25, 0.25, 0.25], ["Al", "4a", 0, 0, 0], ["Sn", "4b", 0.5, 0.5, 0.5]], "relaxed_in": "r²SCAN", "before_relaxation": {"source": "a calculated one from the Alexandria database", "space_group": "Fm-3m", "cell": {"a": 6.238}, "sites": [["Ru", "8c", 0.25, 0.25, 0.25], ["Al", "4a", 0, 0, 0], ["Sn", "4b", 0.5, 0.5, 0.5]]}}, "notes_on_the_results": {"notes": ["The relaxed crystal is itself among the listed phases, one built by analogy with a form of Ru₂AlGe.", "No lower state came from starting with parallel spins."]}, "run_times": {"relaxation_and_ground_state": ["The learned potential PET-MAD, first guess at the structure, which DFT may not use (4 atoms): 13 s on 4 vCPUs (AMD EPYC).", "r²SCAN single point, 4 runs (4 atoms): from 4 s to 6 s (both of those: 8×8×8 k-mesh, spin-polarised, light settings) on 4 vCPUs (AMD EPYC), summing to 21 s.", "r²SCAN relaxation, 2 runs (4 atoms, 4 steps): 7 s (9×9×9 k-mesh) and 14 s (15×15×15 k-mesh) on 4 vCPUs (AMD EPYC).", "r²SCAN single point with band energies (4 atoms, 9×9×9 k-mesh, bands at 132 k-points): 5 s on 4 vCPUs (AMD EPYC).", "r²SCAN single point with density of states (4 atoms, 13×13×13 k-mesh): 8 s on 4 vCPUs (AMD EPYC).", "r²SCAN+SOC single point with density of states (4 atoms, 13×13×13 k-mesh): 7 s on 16 vCPUs (AMD EPYC).", "Together these used 6.4 vCPU-minutes."]}}